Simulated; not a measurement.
{"formula": "Co2Pt", "space_group": "Immm", "property": "magnetic moments under pressure", "method": {"name": "r²SCAN, from cells of slightly less and more volume with the shape and atoms relaxed, at 0 K", "program": "dft", "known_error": "In our tests of r²SCAN on three strongly magnetic metals, the net moment's fall with pressure was within 12% of the measured one in two of them, but three times too small in YFe₂, and in 29 crystals whose d ln m/d ln V was 1 or more, another meta-GGA found no magnetic order in half, and typically differed by a factor of two in the rest."}, "notes": ["The values leave out spin–orbit coupling.", "The remaining notes are on the crystal's structure and ground state.", "r²SCAN puts the magnetic metals Cr, Fe and Co too low in energy beside many of their compounds, so one that has been made can seem unstable, most of all where that element is among its competing phases.", "r²SCAN can give a metal moments that are too large, or that the real one lacks, and can choose the wrong order."], "caution": "Some of these results are doubtful; see the notes after them.", "values": {"log_moment_slope_with_log_volume": 0.46, "hydrostatic_bulk_modulus_GPa": 198}, "structure": {"cell": {"a": 2.642, "b": 3.575, "c": 7.951}, "sites": [["Co", "4i", 0, 0, 0.3245], ["Pt", "2a", 0, 0, 0]], "relaxed_in": "r²SCAN", "starting_structure": "a calculated one from the Alexandria database"}, "ground_state": {"method": "r²SCAN", "program": "dft", "energy_above_hull_meV_per_atom": 71, "magnetic_order": "ferromagnetic"}, "notes_on_the_results": {"notes": ["With 2% less and more volume (steps of 0.02 in ln V), and the shape and atoms relaxed, in the same magnetic order, the pressure changes by +4.19 and −3.74 GPa, which is a bulk modulus of 198 GPa. Each 1% of volume changes a by 0.38%, b by 0.31% and c by 0.31%.", "The integral of the spin density's size, which is 1.64 μB per atom, changes by −1.05% when squeezed and by +0.78% when stretched, so d ln m/d ln V is 0.46. The net moment changes by −0.065 and +0.052 μB per formula unit.", "Its elastic constants didn't settle whether the structure is mechanically stable, and these results are for it with its symmetry kept.", "The remaining notes are on the crystal's structure and ground state.", "Another structure of this formula, one from Alexandria in space group Pnma, lies 31 meV per atom below the crystal."]}, "run_times": {"this_property": ["r²SCAN relaxation in a fixed cell, 8 runs (3 atoms, 6,000 k-points, spin-polarised): from 16 s (1 step) to 66 s (3 steps) on 16 vCPUs, summing to 5.3 min."]}}